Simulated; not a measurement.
{"formula": "Li2Ag3NpS6", "space_group": "C2/m", "property": "band gap", "method": {"name": "HSE06, without phonons or spin–orbit coupling", "program": "dft", "known_error": "In our tests HSE06 left no gap in two magnets that are measured to have one of about 1 eV or more."}, "notes": ["The calculation keeps the crystal's symmetry, so it could miss a gap that needs orbitals or charges to order, or atoms to pair.", "The remaining notes are on the crystal's structure and ground state.", "A partly filled 5f shell has several states in r²SCAN, and a calculation can end in one that is up to 0.1 eV per atom above the lowest, with another gap and another ranking of the magnetic orders.", "The ground state's moments on neptunium are the spins alone, without the orbital moments that spin–orbit coupling brings. The real moments on neptunium, and their order, may be quite different, or they may vanish.", "r²SCAN puts the filled 5f levels of neptunium too high and the empty ones too low, which can close a gap.", "r²SCAN can give a metal moments that are too large, or that the real one lacks, and can choose the wrong order."], "values": {"band_gap_eV": 0.0}, "structure": {"cell": {"a": 6.634, "b": 11.519, "c": 6.336, "beta": 110.64}, "sites": [["Li", "4g", 0, 0.1703, 0], ["Ag", "2c", 0, 0, 0.5], ["Ag", "4h", 0, 0.3476, 0.5], ["Np", "2b", 0, 0.5, 0], ["S", "4i", 0.2381, 0, 0.2126], ["S", "8j", 0.2386, 0.3381, 0.2526]], "relaxed_in": "r²SCAN", "starting_structure": "a calculated one from the Alexandria database"}, "ground_state": {"method": "r²SCAN", "program": "dft", "energy_above_hull_meV_per_atom": 90, "band_gap_eV": 0.0, "band_gap_with_spin_orbit_eV": 0.0, "magnetic_order": "antiferromagnetic"}, "run_times": {"this_property": ["HSE06 single point with band energies, 3 runs (24 atoms, 40 k-points, bands at 13 k-points, spin-polarised): 8.8 to 13 min each on 32 vCPUs (AMD EPYC), summing to 32 min.", "PBEsol+U single point, 5 runs (24 atoms, 8 k-points, spin-polarised): 10 to 28 s each on 4 vCPUs (AMD EPYC), summing to 88 s.", "PBEsol+U single point (24 atoms, 8 k-points, spin-polarised): 36 s on 16 vCPUs (Intel Xeon).", "PBEsol+U search for the lowest filling of the orbitals (24 atoms, 8 k-points, spin-polarised, light settings): 33 s on 4 vCPUs (AMD EPYC).", "HSE06 single point with band energies, with its SCF unconverged, 2 runs (24 atoms, 40 k-points, bands at 13 k-points, spin-polarised): 1.8 to 2.5 min each on 32 vCPUs (AMD EPYC).", "Together these used 19 vCPU-hours."]}}